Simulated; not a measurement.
{"formula": "Pd4Pt5Ag2", "space_group": "C2/m", "property": "orbital make-up of the electronic states", "method": {"name": "r²SCAN, with Löwdin's projections of the states", "program": "our DFT code", "known_error": "In our tests on 61 crystals, our DFT code and VASP agreed within 0.05 eV on a centre and 1 point on a share nine times in ten, but another choice of orbitals often changes a share by 10 to 60% of itself, and typically moves a centre by 0.1 eV, or by 0.3 for an early metal's d and 0.7 for a metal's p."}, "notes": ["Our DFT code projects the states on free atoms' orbitals, made orthogonal by Löwdin's method, and our own script averages over energy, so counts and shares are approximate.", "A shell's centre is the mean energy of the middle 80% of its filled states, over all its element's atoms, and its marks are the means around their 10% and 90% points. Its count includes its share of the bonds, so a formally empty shell has one too.", "Energies are from the Fermi level, and states are counted down to −12 eV. A shell may have gaps between its marks, so its centre is a mean and needn't be a level. Weight in a distant band can pull a mark far out, and the centre too.", "Densities of states are of both spins, and are converged to about 5%, except beside narrow peaks and in dips. Those at the Fermi level are averaged over about 0.1 eV, so beside a steep edge they take in its tail.", "The rest of the states lies in shells that aren't named, such as most elements' outer s, or in no orbital, as between the atoms. Most metals' empty p shells aren't projected on, so their neighbours' counts and shares take in part of that weight.", "These states are calculated without spin–orbit coupling, which would split Pt 5d."], "values": {"filled_shells": {"Pd 4d": {"electrons_per_atom": 9.3, "centre_eV": -2.4, "lower_mark_eV": -4.7, "upper_mark_eV": -0.5}, "Pt 5d": {"electrons_per_atom": 9.0, "centre_eV": -3.13, "lower_mark_eV": -5.7, "upper_mark_eV": -0.6}, "Ag 4d": {"electrons_per_atom": 9.8, "centre_eV": -4.18, "lower_mark_eV": -5.6, "upper_mark_eV": -2.0}}, "states_at_the_fermi_level_per_eV_per_atom": 1.13, "mean_states_per_eV_per_atom_in_ranges_from_the_fermi_level": {"−1.5 to 0 eV": 1.55, "−0.3 to 0 eV": 1.44, "0 to 0.3 eV": 0.87, "0 to 1.5 eV": 0.44}, "shares_at_the_fermi_level_percent": {"Pt 5d": 52, "Pd 4d": 39, "Ag 4d": 2, "the rest": 7}, "states_at_the_fermi_level_per_eV_per_atom_of_its_element": {"Pd 4d": 1.22, "Pt 5d": 1.28, "Ag 4d": 0.12}}, "structure": {"cell": {"a": 18.24, "b": 2.731, "c": 6.971, "beta": 96.76}, "sites": [["Pd", "4i", 0.3145, 0, 0.5541], ["Pd", "4i", 0.4617, 0, 0.6523], ["Pt", "2a", 0, 0, 0], ["Pt", "4i", 0.26, 0, 0.1755], ["Pt", "4i", 0.3709, 0, 0.9343], ["Ag", "4i", 0.0995, 0, 0.696]], "relaxed_in": "r²SCAN", "starting_structure": "a calculated one from the Alexandria database"}, "ground_state": {"method": "r²SCAN", "program": "our DFT code", "energy_above_hull_meV_per_atom": 59, "magnetic_order": "none"}, "notes_on_the_results": {"notes": ["Within 1.5 eV of the Fermi level the density of states, per eV and atom and averaged over about 0.1 eV, is highest (1.75) at −1.00 eV. Within 1.5 eV of the Fermi level it is lowest (0.26) at +1.15 eV."]}, "run_times": {"this_property": ["Our DFT code, r²SCAN single point with density of states (11 atoms, 845 k-points, 5,760-point k-mesh for the density of states): 4.0 min on 16 vCPUs (Intel Xeon)."]}}